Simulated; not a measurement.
{"formula": "Sr2YCu2FeO7", "space_group": "Ima2", "property": "orbital make-up of the electronic states", "method": {"name": "r²SCAN+U (U = 3 eV on Cu and 2.5 eV on Fe), with Löwdin's projections of the states", "program": "our DFT code", "known_error": "In our tests on eleven compounds of Cr to Ni, VASP's U, which acts on other orbitals than our DFT code's, gave the d states 1 to 9 points more of the valence edge, in one made the lowest empty state another band's, and moved the d states' centre up by up to 0.4 eV and the anion's p down by up to 0.6 in the five where those were compared, while another choice of orbitals often changes a share by 10 to 60% of itself."}, "notes": ["Our DFT code projects the states on free atoms' orbitals, made orthogonal by Löwdin's method, and our own script averages over energy, so counts and shares are approximate.", "A shell's centre is the mean energy of the middle 80% of its filled states, over all its element's atoms, and its marks are the means around their 10% and 90% points. Its count includes its share of the bonds, so a formally empty shell has one too.", "What a shell has below the lowest energy that is counted, as in the 2s bands of N, O and F, is left out, so its count can be short.", "Energies are from the valence-band top, and states are counted down to −12 eV. A shell may have gaps between its marks, so its centre is a mean and needn't be a level. Weight in a distant band can pull a mark far out, and the centre too.", "The U lowers the filled states of the shell that it acts on and raises the empty ones, so these figures depend on its size.", "The shares of the highest filled and the lowest empty state are means over any states that are degenerate with them. Those within 0.3 eV can differ, since a flatter band nearby can outweigh that state.", "The rest of the states lies in shells that aren't named, such as most elements' outer s, or in no orbital, as between the atoms. Most metals' empty p shells aren't projected on, so their neighbours' counts and shares take in part of that weight.", "The empty d shell of Sr is projected on for the shares, and not for the counts.", "The d shells of Sr and Y are wide enough to take in part of the neighbours' states, so their weight in the filled states can be too high.", "The remaining notes are on the crystal's structure and ground state.", "In our tests on ten oxides and oxychlorides of divalent Cu, the gap in r²SCAN with a U missed measured ones by 0.4 eV on average, and was from 1.0 too narrow to 0.4 too wide.", "r²SCAN+U can choose the wrong magnetic order, or give one to a crystal that really has none.", "Where Cu is beyond divalent, the gap and the moments can be false: r²SCAN with a U gave both to LaCuO₃, whose films are paramagnetic metals (Wang et al., arXiv:2504.07369, 2025)."], "caution": "The crystal's structure or ground state is in some doubt; see the notes after the results.", "values": {"filled_shells": {"Y 4d": {"electrons_per_atom": 1.2, "centre_eV": -3.39, "lower_mark_eV": -5.6, "upper_mark_eV": -1.5}, "Cu 3d": {"electrons_per_atom": 9.2, "centre_eV": -3.74, "lower_mark_eV": -5.6, "upper_mark_eV": -1.4}, "Fe 3d": {"electrons_per_atom": 5.8, "centre_eV": -5.16, "lower_mark_eV": -6.3, "upper_mark_eV": -1.3}, "O 2p": {"electrons_per_atom": 5.2, "centre_eV": -2.57, "lower_mark_eV": -5.3, "upper_mark_eV": -0.9}}, "shares_within_0.3_eV_of_the_valence_band_top_percent": {"O 2p": 70, "Cu 3d": 15, "Fe 3d": 9, "Sr 4d": 1, "the rest": 5}, "shares_within_0.3_eV_of_the_conduction_band_bottom_percent": {"Cu 3d": 67, "O 2p": 19, "Y 4d": 1, "the rest": 13}, "shares_of_the_highest_filled_state_percent": {"O 2p": 72, "Cu 3d": 23, "Y 4d": 1, "the rest": 3}, "shares_of_the_lowest_empty_state_percent": {"Cu 3d": 69, "O 2p": 15, "Y 4d": 1, "the rest": 15}}, "structure": {"cell": {"a": 22.949, "b": 5.467, "c": 5.391}, "sites": [["Sr", "8c", 0.1498, 0.0138, 0], ["Y", "4a", 0, 0, 0.0033], ["Cu", "8c", 0.0726, 0.5003, 0.0039], ["Fe", "4b", 0.25, 0.5671, 0.956], ["O", "4b", 0.25, 0.6151, 0.6044], ["O", "8c", 0.0613, 0.2454, 0.2497], ["O", "8c", 0.0644, 0.7461, 0.258], ["O", "8c", 0.1744, 0.0407, 0.5223]], "relaxed_in": "r²SCAN+U (U = 3 eV on Cu and 2.5 eV on Fe)", "starting_structure": "a calculated one from the Materials Project"}, "ground_state": {"method": "r²SCAN+U", "program": "our DFT code", "energy_above_hull_meV_per_atom": 7, "magnetic_order": "antiferromagnetic"}, "notes_on_the_results": {"notes": ["The remaining notes are on the crystal's structure and ground state.", "Learned potentials relaxed some other structures of this formula and put them higher, and DFT didn't calculate them, so one may still be lower.", "In rougher runs, whose k-points may differ, another magnetic order has nearly the lowest one's energy, and a gap in r²SCAN+U that is about 0.3 eV narrower.", "The electrons with a U may settle in several states, and this is the lowest that a search found in this cell."]}, "run_times": {"this_property": ["Our DFT code, r²SCAN+U single point with density of states, 2 runs (26 atoms, 5×5×5 k-mesh, 11×11×11 k-mesh for the density of states, spin-polarised): 10 min each on 16 vCPUs (AMD EPYC).", "Of these, the runs added for the analysis of the shells (methods run: r²SCAN+U) used 2.8 vCPU-hours.", "Of these, the runs added for the analysis of the band edges (methods run: r²SCAN+U) used 2.7 vCPU-hours.", "A calculation may also rest on runs that weren't added for it."]}}